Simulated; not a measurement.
{"formula": "La2Pt4GeSb3", "space_group": "P-4m2", "property": "orbital make-up of the electronic states", "method": {"name": "r²SCAN, with Löwdin's projections of the states", "program": "our DFT code", "known_error": "In our tests on 61 crystals, our DFT code and VASP agreed within 0.05 eV on a centre and 1 point on a share nine times in ten, but another choice of orbitals often changes a share by 10 to 60% of itself, and typically moves a centre by 0.1 eV, or by 0.3 for an early metal's d and 0.7 for a metal's p."}, "notes": ["Our DFT code projects the states on free atoms' orbitals, made orthogonal by Löwdin's method, and our own script averages over energy, so counts and shares are approximate.", "A shell's centre is the mean energy of the middle 80% of its filled states, over all its element's atoms, and its marks are the means around their 10% and 90% points. Its count includes its share of the bonds, so a formally empty shell has one too.", "Energies are from the Fermi level, and states are counted down to −12 eV, or −17 for La 5d, Ge 4s, Ge 4p, Sb 5s and Sb 5p. A shell may have gaps between its marks, so its centre is a mean and needn't be a level. Weight in a distant band can pull a mark far out, and the centre too.", "Densities of states are of both spins, and are converged to about 5%, except beside narrow peaks and in dips. Those at the Fermi level are averaged over about 0.1 eV, so beside a steep edge they take in its tail.", "The rest of the states lies in shells that aren't named, such as most elements' outer s, or in no orbital, as between the atoms. Most metals' empty p shells aren't projected on, so their neighbours' counts and shares take in part of that weight.", "The d shell of La is wide enough to take in part of the neighbours' states, so its weight in the filled states and at the Fermi level can be too high.", "The f shell of La is empty in the free atom, so its count is mixed in from other states, and its weight in the filled states and at the Fermi level depends much on the projection.", "These states are calculated without spin–orbit coupling, which would split Pt 5d and Sb 5p."], "values": {"filled_shells": {"La 5d": {"electrons_per_atom": 2.2, "centre_eV": -2.68, "lower_mark_eV": null, "upper_mark_eV": -0.4}, "La 4f": {"electrons_per_atom": 0.2, "centre_eV": -1.84, "lower_mark_eV": -5.3, "upper_mark_eV": -0.2}, "Pt 5d": {"electrons_per_atom": 9.1, "centre_eV": -3.78, "lower_mark_eV": -5.6, "upper_mark_eV": -1.8}, "Ge 4s": {"electrons_per_atom": 1.6, "centre_eV": -8.56, "lower_mark_eV": -10.8, "upper_mark_eV": -1.9}, "Ge 4p": {"electrons_per_atom": 2.7, "centre_eV": -3.64, "lower_mark_eV": -7.2, "upper_mark_eV": -0.8}, "Sb 5s": {"electrons_per_atom": 1.5, "centre_eV": -10.37, "lower_mark_eV": -11.6, "upper_mark_eV": -4.0}, "Sb 5p": {"electrons_per_atom": 3.3, "centre_eV": -4.2, "lower_mark_eV": -6.4, "upper_mark_eV": -0.9}}, "states_at_the_fermi_level_per_eV_per_atom": 0.42, "mean_states_per_eV_per_atom_in_ranges_from_the_fermi_level": {"−1.5 to 0 eV": 0.55, "−0.3 to 0 eV": 0.42, "0 to 0.3 eV": 0.34, "0 to 1.5 eV": 0.36}, "shares_at_the_fermi_level_percent": {"Pt 5d": 26, "La 5d": 23, "Sb 5p": 23, "Ge 4p": 8, "La 4f": 5, "Sb 5s": 4, "Ge 4s": 3, "the rest": 8}, "states_at_the_fermi_level_per_eV_per_atom_of_its_element": {"La 5d": 0.49, "La 4f": 0.12, "Pt 5d": 0.28, "Ge 4s": 0.11, "Ge 4p": 0.34, "Sb 5s": 0.053, "Sb 5p": 0.32}}, "structure": {"cell": {"a": 4.614, "c": 10.378}, "sites": [["La", "2g", 0, 0.5, 0.2484], ["Pt", "1a", 0, 0, 0], ["Pt", "1b", 0.5, 0.5, 0], ["Pt", "2g", 0, 0.5, 0.6169], ["Ge", "1c", 0.5, 0.5, 0.5], ["Sb", "1d", 0, 0, 0.5], ["Sb", "2g", 0, 0.5, 0.8685]], "relaxed_in": "r²SCAN", "starting_structure": "a calculated one from the Alexandria database"}, "ground_state": {"method": "r²SCAN", "program": "our DFT code", "energy_above_hull_meV_per_atom": 30, "magnetic_order": "none"}, "notes_on_the_results": {"notes": ["Part of La 5d lies far down, among the s bands, which pull its lower mark down to −8.1 eV, so that isn't given as a value.", "Within 1.5 eV of the Fermi level the density of states, per eV and atom and averaged over about 0.1 eV, is highest (0.70) at −1.10 eV. Within 1.5 eV of the Fermi level it is lowest (0.28) at +0.65 eV."]}, "run_times": {"this_property": ["Our DFT code, r²SCAN single point with density of states (10 atoms, 256 k-points, 1,372-point k-mesh for the density of states): 46 s on 16 vCPUs (AMD EPYC)."]}}